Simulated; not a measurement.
{"formula": "Ba3LaInO6", "space_group": "R-3c", "property": "surface energy and band edges", "of": {"face": "(1 2 -3 2)", "termination": "half a plane of La2O2, with O at 0.20 Å, Ba at 0.29 Å and 2 O at 0.66 Å beneath it as cut"}, "method": {"name": "r²SCAN on a slab, with HSE06 for the band edges that are marked so", "program": "dft", "known_error": "In our tests on ten faces, ionisation energies were on average 0.4 eV off in HSE06 and 0.8 in r²SCAN, and up to 1.1 and 1.7 too low (MgO), and seven faces' affinities 0.3 and 0.4 eV off on average, and up to 0.9 and 1.2; the surface energy is untested."}, "notes": ["The band edges are the crystal's own, and leave out the face's states in the gap.", "The cut leaves half of one plane on each side, and a face that ends in a whole plane can have very different values.", "The cut breaks 18.4 Ba–O (2.69 to 2.97 Å), 3.1 La–O (2.44 Å) and 1.5 In–O (2.22 Å) bonds per nm², for the two new faces together.", "The slab is bare and stoichiometric. A learned potential (PET-OMat) chose its cut and starting positions, from which r²SCAN relaxed it, with its middle held. A reconstruction may have been missed.", "The remaining notes are on the crystal's structure and ground state.", "The gap in r²SCAN is typically 20 to 30% too narrow, by our tests."], "caution": "Some of these results are doubtful; see the notes after them.", "values": {"surface_energy_J_per_m2": 0.88, "ionisation_energy_eV": 3.9, "electron_affinity_eV": 0.27, "ionisation_energy_hse06_eV": 4.55, "electron_affinity_hse06_eV": -0.01, "gap_at_face_eV": 2.89, "filled_surface_states_above_valence_top_eV": 0.1, "empty_surface_states_below_conduction_bottom_eV": 0.64, "tensile_surface_stress_averaged_over_directions_N_per_m": 0.5, "outer_atoms_move_out_from_slab_middle_A": {"La": 0.07, "O": -0.23}}, "structure": {"cell": {"a": 10.523, "c": 12.231}, "sites": [["Ba", "18e", 0.3638, 0, 0.25], ["La", "6a", 0, 0, 0.25], ["In", "6b", 0, 0, 0], ["O", "36f", 0.0207, 0.1761, 0.3883]], "relaxed_in": "r²SCAN", "starting_structure": "a guess, made by putting other elements into another crystal's structure, and relaxing or resizing it with learned potentials", "slab": {"atoms": 132, "thickness_A": 18.0, "surface_cell": {"a": 10.17, "b": 12.82, "gamma": 91.6}}}, "ground_state": {"method": "r²SCAN", "program": "dft", "energy_above_hull_meV_per_atom": 0, "magnetic_order": "none"}, "notes_on_the_results": {"notes": ["The lowest of the face's empty states lies only 0.91 eV under the vacuum level, and so may reach well outside the face."]}, "run_times": {"this_property": ["The learned potential PET-OMat, first guess at the structure, which DFT may not use (22 atoms): 9 s on 4 vCPUs (AMD EPYC).", "The learned potential PET-OMat, screening and relaxations of candidate slabs, 4 runs (at most 128 atoms): from 51 s (1 face) to 4.9 min (12 faces) on 16 vCPUs, summing to 8.8 min.", "r²SCAN relaxation in a fixed cell, 6 runs (cell with vacuum): from 20 s (44 atoms, 6 k-points, 4 steps) to 2.8 min (132 atoms, 4 k-points, 7 steps) on 16 vCPUs, summing to 8.9 min.", "r²SCAN single point, 19 runs: from 18 s (44 atoms, 16 k-points) to 14 min (110 atoms, 36 k-points, cell with vacuum) on 16 vCPUs, summing to 57 min.", "r²SCAN single point, 5 runs: from 15 s (22 atoms, 24 k-points) to 40 s (44 atoms, 4 k-points, cell with vacuum) on 4 vCPUs (Intel Xeon), summing to 2.0 min.", "r²SCAN single point with band energies, 3 runs (cell with vacuum): from 56 s (66 atoms, 6 k-points, bands at 17 k-points) to 5.3 min (132 atoms, 4 k-points, bands at 12 k-points) on 16 vCPUs (Intel Xeon), summing to 10 min.", "r²SCAN single point with band energies (22 atoms, 3×3×3 k-mesh, bands at 1 k-point): 15 s on 4 vCPUs (Intel Xeon).", "HSE06 single point with band energies (22 atoms, 3×3×3 k-mesh, bands at 1 k-point): 40 s on 16 vCPUs (Intel Xeon).", "HSE06 single point, 3 runs (cell with vacuum): from 72 s (44 atoms, 4 k-points) to 5.3 min (88 atoms, 4 k-points) on 16 vCPUs (Intel Xeon), summing to 9.8 min.", "Together these used 26 vCPU-hours.", "These runs were for 7 cuts of its faces together."]}}